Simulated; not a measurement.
{"formula": "Co3AuSb12", "space_group": "R-3", "property": "magnetic ground state among collinear orders", "method": {"name": "r²SCAN+rVV10", "program": "dft", "known_error": "On metals of V to Ni other than oxides and halides in our tests, it told rightly whether a magnet has a net moment or is an antiferromagnet in 82 of 96, made strong magnets' net moments 14% too large on average, and gave moments to 13 of 22 that have no magnetic order. Its competing phases and elements may have used any of our builds. Put on one zero, their energies agreed within 0.13 meV per atom in nine of ten, but about one magnetic run in fifty ended in another state."}, "notes": ["The moments are spins alone, and a site's is that within a sphere whose radius is about 0.4 of its atom's shortest bond.", "The values with spin–orbit coupling rest on a further run, with no atom moved and the spins started along c. All the others leave it out.", "The polarisation is averaged over about 0.1 eV.", "Moments that are too large can reverse the polarisation's sign, as they do in iron.", "r²SCAN puts the magnetic metals Cr, Fe and Co too low in energy beside many of their compounds, so one that has been made can seem unstable, most of all where that element is among its competing phases.", "In our tests, without rVV10, r²SCAN made most magnetic metals' net moments too large, a few by over half. A weak moment can be several times too large, and even a large one may not be real."], "caution": "Some of these results are doubtful; see the notes after them.", "structure": {"cell": {"a": 13.046, "c": 7.914}, "sites": [["Co", "9d", 0.5, 0, 0.5], ["Au", "3b", 0, 0, 0.5], ["Sb", "18f", 0.0073, 0.1833, 0.3224], ["Sb", "18f", 0.0572, 0.7836, 0.115]], "relaxed_in": "r²SCAN+rVV10", "starting_structure": "a calculated one, made by putting other elements into a structure from the Materials Project or the Crystallography Open Database and relaxing it with the learned potential PET-OMat"}, "values": {"magnetic_order": "ferromagnetic", "kind_of_order_is_decided_in_this_method": false, "net_moment_μB_per_formula_unit": 0.99, "magnetisation_T": 0.03, "site_moments_μB": {"Co": 0.36}, "spin_polarisation_at_fermi_level_percent": 8, "with_spin_orbit": {"sizes_of_spin_moments_μB": {"Co": 0.4}, "net_spin_moment_μB_per_formula_unit": 1.14}, "without_it_on_the_same_k_points": {"sizes_of_spin_moments_μB": {"Co": 0.39}, "net_spin_moment_μB_per_formula_unit": 1.11}, "list_of_orders": [{"order": "parallel spins", "energy_meV_per_magnetic_atom": 0}, {"order": "no moments", "energy_meV_per_magnetic_atom": 1.0}]}, "ground_state": {"method": "r²SCAN+rVV10", "program": "dft", "energy_above_hull_meV_per_atom": 49}, "notes_on_the_results": {"notes": ["By their coarse meshes of k-points, the list's energies can be several meV off.", "The magnetic order is undecided, since the lowest states are too close to rank with confidence. One of them has no moments, and the values are for another. DFT often gives a metal weak moments that the real one lacks, so this one's may not be real.", "This is the lowest state found from seven collinear starts. The list's distances and energies, per Co, are from rougher runs with fewer k-points, on the structure relaxed from parallel spins. With the full k-points, and relaxed only where that promised a gain, the best other state lies 2.6 meV per Co higher."]}}